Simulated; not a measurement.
{"formula": "C26H36N2O4", "space_group": "P-1", "property": "orbital make-up of the electronic states", "method": {"name": "r²SCAN+rVV10, with Löwdin's projections of the states", "program": "our DFT code", "known_error": "In our tests on 61 crystals, our DFT code and VASP agreed within 0.05 eV on a centre and 1 point on a share nine times in ten, but another choice of orbitals often changes a share by 10 to 60% of itself, and typically moves a centre by 0.1 eV, or by 0.3 for an early metal's d and 0.7 for a metal's p."}, "notes": ["Our DFT code projects the states on free atoms' orbitals, made orthogonal by Löwdin's method, and our own script averages over energy, so counts and shares are approximate.", "A shell's centre is the mean energy of the middle 80% of its filled states, over all its element's atoms, and its marks are the means around their 10% and 90% points. Its count includes its share of the bonds, so a formally empty shell has one too.", "Energies are from the valence-band top, and states are counted down to −12 eV. A shell may have gaps between its marks, so its centre is a mean and needn't be a level. Weight in a distant band can pull a mark far out, and the centre too.", "The shares of the highest filled and the lowest empty state are means over any states that are degenerate with them. Those within 0.3 eV can differ, since a flatter band nearby can outweigh that state.", "The rest of the states lies in shells that aren't named, such as most elements' outer s, or in no orbital, as between the atoms.", "The remaining notes are on the crystal's structure and ground state.", "In a crystal of molecules, the gap in r²SCAN+rVV10 was typically 35 to 45% narrower than by G₀W₀ in our tests."], "caution": "Some of these results are doubtful; see the notes after them.", "values": {"filled_shells": {"C 2p": {"electrons_per_atom": 2.8, "centre_eV": -5.23, "lower_mark_eV": -9.3, "upper_mark_eV": -2.0}, "H 1s": {"electrons_per_atom": 0.7, "centre_eV": -5.6, "lower_mark_eV": -10.2, "upper_mark_eV": -2.6}, "O 2p": {"electrons_per_atom": 4.5, "centre_eV": -4.96, "lower_mark_eV": -9.4, "upper_mark_eV": -1.2}, "N 2p": {"electrons_per_atom": 3.5, "centre_eV": -4.14, "lower_mark_eV": -8.6, "upper_mark_eV": -1.2}}, "shares_within_0.3_eV_of_the_valence_band_top_percent": {"C 2p": 62, "O 2p": 33, "H 1s": 2, "N 2p": 1, "the rest": 2}, "shares_within_0.3_eV_of_the_conduction_band_bottom_percent": {"C 2p": 63, "N 2p": 25, "O 2p": 5, "H 1s": 4, "the rest": 4}, "shares_of_the_highest_filled_state_percent": {"C 2p": 61, "O 2p": 35, "H 1s": 2, "N 2p": 1, "the rest": 1}, "shares_of_the_lowest_empty_state_percent": {"C 2p": 63, "N 2p": 24, "O 2p": 5, "H 1s": 4, "the rest": 4}}, "structure": {"cell": {"a": 6.806, "b": 6.771, "c": 12.385, "alpha": 91.41, "beta": 99.03, "gamma": 100.24}, "sites": [["C", "2i", -0.0122, 0.3181, 0.3883], ["C", "2i", 0.0663, 0.1616, 0.7923], ["C", "2i", 0.089, 0.9884, 0.8504], ["C", "2i", 0.0758, 0.2957, 0.0674], ["C", "2i", 0.2094, 0.4474, 0.691], ["C", "2i", 0.2333, 0.2713, 0.7519], ["C", "2i", 0.208, 0.2941, 0.4015], ["C", "2i", 0.2522, 0.1082, 0.46], ["C", "2i", 0.2767, 0.9305, 0.8695], ["C", "2i", 0.2893, 0.3824, 0.0529], ["C", "2i", 0.4204, 0.2071, 0.7706], ["C", "2i", 0.4426, 0.0397, 0.8293], ["C", "2i", 0.4756, 0.0944, 0.4731], ["H", "2i", 0.0274, 0.7303, 0.011], ["H", "2i", 0.0597, 0.6695, 0.5315], ["H", "2i", 0.0181, 0.3952, 0.1211], ["H", "2i", 0.1102, 0.8148, 0.6559], ["H", "2i", 0.0951, 0.6578, 0.2685], ["H", "2i", 0.1621, 0.9737, 0.4136], ["H", "2i", 0.2051, 0.1087, 0.5406], ["H", "2i", 0.2508, 0.2889, 0.3198], ["H", "2i", 0.2961, 0.8, 0.9159], ["H", "2i", 0.2957, 0.5307, 0.0198], ["H", "2i", 0.3434, 0.5294, 0.6616], ["H", "2i", 0.3024, 0.4292, 0.4459], ["H", "2i", 0.3443, 0.2857, -0.0027], ["H", "2i", 0.3904, 0.4, 0.1316], ["H", "2i", 0.4341, 0.7733, 0.478], ["H", "2i", 0.4117, 1.0067, 0.1555], ["H", "2i", 0.4773, 0.9004, 0.6077], ["H", "2i", 0.4526, 0.709, 0.2615], ["O", "2i", 0.0823, 0.108, 0.1174], ["O", "2i", 0.1144, 0.7829, 0.2232], ["N", "2i", 0.0376, 0.5043, 0.6722]], "relaxed_in": "r²SCAN+rVV10", "starting_structure": "a measured one from the Crystallography Open Database"}, "ground_state": {"method": "r²SCAN+rVV10", "program": "our DFT code", "energy_above_hull_meV_per_atom": 149, "magnetic_order": "none"}, "notes_on_the_results": {"notes": ["What a shell has below the lowest energy that is counted, as in the 2s bands of N, O and F, is left out, so its count can be short. That limit may run through a band here, so the marks and centres of H 1s may depend on it.", "The remaining notes are on the crystal's structure and ground state.", "Its volume ends 7% smaller than in the measured structure from which it began. The calculation leaves out thermal and zero-point expansion."]}, "run_times": {"this_property": ["Our DFT code, r²SCAN+rVV10 single point with density of states (68 atoms, 48 k-points, 405-point k-mesh for the density of states): 2.6 min on 16 vCPUs (AMD EPYC)."]}}